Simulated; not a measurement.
{"formula": "MgSiAsP", "space_group": "Cc", "property": "self-trapping of a carrier as a small polaron", "of": {"carrier": "electron"}, "method": {"name": "r²SCAN supercell at one k-point, searched from several distortions in PBEsol, with the carrier's self-interaction avoided by taking its energy from an orbital of the distorted, neutral cell and its forces from a run with a twentieth of it", "program": "VASP 6.6.1, with our DFT code for the permittivities", "known_error": "In 34 cases in oxides and halides, of which only three were free holes, it agreed with measurement on whether a carrier traps itself."}, "notes": ["A starting distortion around a single atom was calculated for Si, and for no other element.", "The remaining notes are on the crystal's structure and ground state.", "The gap in r²SCAN is typically 20 to 30% too narrow, by our tests."], "values": {"trapping_energy_eV": 0.0}, "structure": {"cell": {"a": 8.232, "b": 8.232, "c": 6.594, "beta": 127.78}, "sites": [["Mg", "4a", 0, 0.1317, 0], ["Si", "4a", 0.0118, 0.3802, 0.4996], ["As", "4a", 0.1519, 0.1429, 0.7494], ["P", "4a", 0.1127, 0.3969, 0.2502]], "relaxed_in": "r²SCAN", "starting_structure": "a calculated one from the Open Quantum Materials Database"}, "ground_state": {"method": "r²SCAN", "program": "our DFT code", "energy_above_hull_meV_per_atom": 2, "magnetic_order": "none"}, "notes_on_the_results": {"notes": ["The supercell has 48 atoms, and its images lie 10.5 Å apart. In that cell, at one mean-value k-point, away from Γ, VASP relaxed two starting distortions with PBEsol, in which none bound the electron, and then the likeliest of them with r²SCAN. In r²SCAN, at that k-point, the undistorted cell's lowest empty orbital is 37% on Si, 34% on As, 19% on Mg and 9% on P, counting only what lies within spheres about the atoms, which would miss much of it if it is s-like.", "No self-trapped electron was found. From the likeliest starting structure it spread too far to count as localised in both functionals, even when the forces that it exerts on the atoms were artificially increased. So the trapping energy is given as 0. A large polaron, wider than the cell, isn't ruled out."]}, "run_times": {"this_property": ["Our DFT code, r²SCAN single point (8 atoms, 60 k-points): 7 s on 4 vCPUs (AMD EPYC).", "Our DFT code, r²SCAN DFPT Γ-point phonons, permittivity and Born charges with their ground state (8 atoms, 80 k-points, further k-points of its own for the field's response): 46 s on 16 vCPUs (AMD EPYC)."]}}